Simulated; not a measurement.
{"formula": "KSiH3", "space_group": "Pnma", "property": "phonon spectrum", "method": {"name": "harmonic phonons by finite displacements in r²SCAN", "program": "The DFT code for the forces and phonopy 4.13 for the interpolation, with our own scripts for the force constants and sums", "known_error": "In our tests of r²SCAN on insulators without moments, the highest optical frequency at Γ, without any longitudinal shift, was typically 1.3% from the measured one (91 crystals) and the entropy at 298 K 1.2% (62), with nine in ten within about 6 and 4%, but one soft polar mode was 30% too low."}, "notes": ["The force constants are from frozen waves at 8 distinct wavevectors, on a superlattice that is at least 10 Å across.", "The LO–TO splitting is from Born charges and ε∞ found by perturbation theory with r²SCAN.", "The sums over the modes are given whether or not the crystal survives to each temperature, and leave out anharmonicity and thermal expansion.", "An instability between the calculated wavevectors could be missed, as could a weak one to a uniform strain.", "The Debye temperature is that of a Debye spectrum with the same mean frequency, and can lie far from the usual one, which rests on the sound waves.", "The dispersion's lines are in the reciprocal axes of the conventional cell, and run from Γ up to the wave that doubles the primitive cell. A point with * is interpolated, which is least sure for the lowest branches, and can make a real mode imaginary. At ζ = 0 the longitudinal modes have their shift for that direction.", "Wavevectors q are in the reciprocal axes of the conventional cell.", "The remaining notes are on the crystal's structure and ground state.", "The gap in r²SCAN is typically 20 to 30% too narrow, by our tests."], "structure": {"cell": {"a": 8.761, "b": 5.343, "c": 6.832}, "sites": [["K", "4c", 0.188, 0.25, 0.1529], ["Si", "4c", 0.0463, 0.25, 0.6533], ["H", "4c", 0.3745, 0.25, 0.8051], ["H", "8d", 0.0794, 0.0408, 0.8033]], "relaxed_in": "r²SCAN", "starting_structure": "a measured one from the Crystallography Open Database"}, "values": {"has_imaginary_modes": false, "highest_frequency_cm-1": 2000, "optical_frequencies_at_gamma_cm-1": [75, 78, 79, 83, 93, 94, 100, 102, 109, 125, 126, 131, 135, 135, 137, 141, 147, 147, 164, 170, 173, 344, 379, 382, 413, 422, 422, 431, 439, 453, 481, 482, 490, 919, 921, 927, 928, 978, 981, 987, 992, 995, 999, 1004, 1008, 1866, 1870, 1893, 1895, 1897, 1897, 1915, 1928, 1949, 1954, 1986, 2000], "frequencies_at_zone_boundary_cm-1": {"q = (1/2, 0, 0)": [44, 44, 56, 56, 75, 75, 89, 89, 91, 91, 99, 99, 125, 125, 136, 136, 142, 142, 152, 152, 161, 161, 172, 172, 366, 366, 401, 401, 425, 425, 432, 432, 465, 465, 485, 485, 923, 923, 926, 926, 979, 979, 993, 993, 999, 999, 1007, 1007, 1868, 1868, 1897, 1897, 1899, 1899, 1924, 1924, 1969, 1969, 1992, 1992], "q = (0, 0, 1/2)": [53, 53, 54, 54, 93, 93, 97, 97, 100, 100, 111, 111, 120, 120, 123, 123, 143, 143, 146, 146, 154, 154, 162, 162, 360, 360, 408, 408, 415, 415, 440, 440, 465, 465, 488, 488, 919, 919, 946, 946, 981, 981, 992, 992, 992, 992, 1009, 1009, 1882, 1882, 1887, 1887, 1908, 1908, 1930, 1930, 1952, 1952, 1992, 1992], "q = (1/2, 0, 1/2)": [68, 68, 69, 69, 78, 78, 81, 81, 106, 106, 114, 114, 123, 123, 128, 128, 140, 140, 144, 144, 153, 153, 161, 161, 369, 369, 401, 401, 422, 422, 437, 437, 467, 467, 483, 483, 920, 920, 939, 939, 981, 981, 992, 992, 994, 994, 1010, 1010, 1882, 1882, 1887, 1887, 1912, 1912, 1924, 1924, 1971, 1971, 1982, 1982], "q = (0, 1/2, 0)": [70, 70, 75, 75, 78, 78, 85, 85, 92, 92, 105, 105, 120, 120, 135, 135, 137, 137, 150, 150, 152, 152, 160, 160, 358, 358, 395, 395, 421, 421, 448, 448, 476, 476, 484, 484, 920, 920, 922, 922, 992, 992, 993, 993, 999, 999, 1001, 1001, 1890, 1890, 1893, 1893, 1908, 1908, 1922, 1922, 1951, 1951, 1990, 1990], "q = (1/2, 1/2, 0)": [71, 71, 71, 71, 77, 77, 77, 77, 106, 106, 106, 106, 130, 130, 130, 130, 140, 140, 140, 140, 155, 155, 155, 155, 378, 378, 378, 378, 436, 436, 436, 436, 478, 478, 478, 478, 921, 921, 921, 921, 993, 993, 993, 993, 1000, 1000, 1000, 1000, 1892, 1892, 1892, 1892, 1914, 1914, 1914, 1914, 1974, 1974, 1974, 1974], "q = (0, 1/2, 1/2)": [77, 77, 80, 80, 89, 89, 89, 89, 94, 94, 111, 111, 123, 123, 129, 129, 136, 136, 137, 137, 152, 152, 161, 161, 356, 356, 398, 398, 421, 421, 447, 447, 473, 473, 484, 484, 920, 920, 923, 923, 993, 993, 993, 993, 996, 996, 1001, 1001, 1878, 1878, 1879, 1879, 1911, 1911, 1927, 1927, 1952, 1952, 1989, 1989], "q = (1/2, 1/2, 1/2)": [79, 79, 79, 79, 86, 86, 86, 86, 107, 107, 107, 107, 129, 129, 129, 129, 134, 134, 134, 134, 154, 154, 154, 154, 378, 378, 378, 378, 436, 436, 436, 436, 477, 477, 477, 477, 921, 921, 921, 921, 993, 993, 993, 993, 999, 999, 999, 999, 1880, 1880, 1880, 1880, 1920, 1920, 1920, 1920, 1973, 1973, 1973, 1973]}, "dispersion_cm-1": {"(ζ, 0, 0)": {"ζ = 0": [0, 0, 0, 75, 78, 80, 83, 93, 94, 100, 102, 109, 126, 131, 135, 135, 137, 140, 147, 147, 164, 165, 170, 173, 350, 379, 382, 413, 422, 422, 431, 439, 453, 481, 482, 490, 919, 921, 927, 931, 978, 981, 992, 995, 999, 999, 1004, 1008, 1866, 1870, 1895, 1897, 1897, 1903, 1915, 1928, 1949, 1982, 1986, 2000], "ζ = 1/4*": [22, 29, 40, 64, 79, 81, 82, 90, 92, 97, 102, 111, 117, 130, 136, 137, 137, 145, 146, 151, 163, 163, 170, 173, 355, 378, 386, 416, 417, 426, 430, 437, 456, 477, 482, 488, 921, 922, 926, 929, 978, 980, 992, 994, 999, 999, 1005, 1008, 1867, 1869, 1896, 1897, 1897, 1902, 1918, 1927, 1955, 1981, 1985, 1998], "ζ = 1/2": [44, 44, 56, 56, 75, 75, 89, 89, 91, 91, 99, 99, 125, 125, 136, 136, 142, 142, 152, 152, 161, 161, 172, 172, 366, 366, 401, 401, 425, 425, 432, 432, 465, 465, 485, 485, 923, 923, 926, 926, 979, 979, 993, 993, 999, 999, 1007, 1007, 1868, 1868, 1897, 1897, 1899, 1899, 1924, 1924, 1969, 1969, 1992, 1992]}, "(0, ζ, 0)": {"ζ = 0": [0, 0, 0, 75, 78, 79, 83, 93, 94, 100, 102, 109, 125, 126, 135, 135, 137, 141, 147, 147, 164, 170, 170, 173, 344, 379, 382, 413, 422, 422, 432, 439, 453, 481, 482, 490, 919, 921, 927, 928, 981, 987, 992, 995, 997, 999, 1004, 1008, 1870, 1893, 1895, 1897, 1897, 1915, 1928, 1931, 1949, 1954, 1986, 2000], "ζ = 1/4*": [39, 47, 56, 78, 82, 84, 84, 86, 90, 97, 98, 103, 124, 129, 132, 134, 139, 142, 143, 150, 159, 160, 167, 167, 348, 372, 386, 410, 416, 424, 441, 443, 462, 481, 481, 489, 919, 921, 924, 926, 986, 988, 993, 995, 997, 1000, 1002, 1005, 1884, 1884, 1885, 1906, 1910, 1911, 1917, 1928, 1949, 1953, 1987, 1997], "ζ = 1/2": [70, 70, 75, 75, 78, 78, 85, 85, 92, 92, 105, 105, 120, 120, 135, 135, 137, 137, 150, 150, 152, 152, 160, 160, 358, 358, 395, 395, 421, 421, 448, 448, 476, 476, 484, 484, 920, 920, 922, 922, 992, 992, 993, 993, 999, 999, 1001, 1001, 1890, 1890, 1893, 1893, 1908, 1908, 1922, 1922, 1951, 1951, 1990, 1990]}, "(0, 0, ζ)": {"ζ = 0": [0, 0, 0, 75, 78, 79, 83, 93, 94, 100, 103, 109, 125, 126, 131, 135, 137, 138, 141, 147, 164, 170, 173, 175, 344, 379, 383, 413, 422, 422, 431, 439, 453, 481, 482, 490, 921, 927, 928, 948, 978, 981, 987, 992, 995, 1003, 1004, 1008, 1866, 1870, 1893, 1897, 1897, 1915, 1928, 1932, 1949, 1954, 1986, 2000], "ζ = 1/4*": [29, 29, 52, 71, 72, 88, 88, 94, 99, 100, 106, 113, 121, 127, 129, 129, 135, 139, 145, 146, 161, 165, 165, 171, 349, 370, 394, 413, 418, 419, 435, 440, 457, 474, 486, 489, 920, 920, 938, 948, 979, 981, 989, 991, 994, 997, 1008, 1009, 1872, 1874, 1894, 1894, 1898, 1913, 1929, 1932, 1950, 1953, 1987, 1998], "ζ = 1/2": [53, 53, 54, 54, 93, 93, 97, 97, 100, 100, 111, 111, 120, 120, 123, 123, 143, 143, 146, 146, 154, 154, 162, 162, 360, 360, 408, 408, 415, 415, 440, 440, 465, 465, 488, 488, 919, 919, 946, 946, 981, 981, 992, 992, 992, 992, 1009, 1009, 1882, 1882, 1887, 1887, 1908, 1908, 1930, 1930, 1952, 1952, 1992, 1992]}}, "density_of_states": {"bin_width_cm-1": 200, "percent_of_modes": [40, 6, 14, 0, 17, 3, 0, 0, 0, 20, 0]}, "mean_frequency_cm-1": 710, "mean_frequency_by_element_cm-1": {"K": 101, "Si": 209, "H": 1081}, "debye_temperature_of_the_mean_frequency_K": 1363, "widest_gap_cm-1": 856, "branch_groups": [{"branches": 24, "range_cm-1": [0, 175], "kinetic_energy_percent": {"K": 50, "Si": 46}}, {"branches": 12, "range_cm-1": [344, 490], "kinetic_energy_percent": {"H": 99}}, {"branches": 4, "range_cm-1": [917, 948], "kinetic_energy_percent": {"H": 94}}, {"branches": 8, "range_cm-1": [978, 1010], "kinetic_energy_percent": {"H": 98}}, {"branches": 8, "range_cm-1": [1866, 1937], "kinetic_energy_percent": {"H": 97}}, {"branches": 4, "range_cm-1": [1949, 2000], "kinetic_energy_percent": {"H": 97}}], "zero_point_energy_meV_per_atom": 132.1, "vibrational_free_energy_meV_per_atom": {"50 K": 132, "100 K": 129, "200 K": 118, "298 K": 101, "600 K": 22, "1000 K": -128}, "vibrational_entropy_J_per_K_mol_atoms": {"50 K": 2.3, "100 K": 6.9, "200 K": 13.9, "298 K": 19.2, "600 K": 30.7, "1000 K": 41.1}, "isochoric_heat_capacity_J_per_K_mol_atoms": {"50 K": 4.6, "100 K": 8.4, "200 K": 12.0, "298 K": 14.3, "600 K": 18.8, "1000 K": 21.8}, "isochoric_specific_heat_at_298_K_J_per_g_K": 1.02, "mean_on_site_force_constant_N_per_m": {"K": 27, "Si": 259, "H": 93}, "rms_displacement_along_one_axis_at_298_K_Å": {"K": 0.167, "Si": 0.156, "H": 0.214}, "rms_displacement_along_one_axis_at_0_K_Å": {"K": 0.07, "Si": 0.071, "H": 0.159}, "rms_displacement_by_axis_at_298_K_Å": {"K": {"a": 0.166, "b": 0.172, "c": 0.165}, "Si": {"a": 0.151, "b": 0.167, "c": 0.15}, "H": {"a": 0.205, "b": 0.209, "c": 0.228}}}, "ground_state": {"method": "r²SCAN", "program": "dft", "energy_above_hull_meV_per_atom": 40, "magnetic_order": "none"}, "notes_on_the_results": {"notes": ["The optical frequencies at Γ are without the shift of the longitudinal modes, which takes none above the highest.", "The zone's boundary is listed only where a wave doubles the cell. The softest mode there has 59% of its kinetic energy on K and 37% on Si, and moves the atoms mostly along c."]}, "run_times": {"this_property": ["r²SCAN single point (20 atoms, 64 k-points): 21 s on 4 vCPUs (AMD EPYC).", "r²SCAN single point, 78 runs: from 7 s (20 atoms, 64 k-points) to 15 s (40 atoms, 32 k-points) on 16 vCPUs (AMD EPYC), summing to 15 min.", "r²SCAN DFPT permittivity and Born charges with their ground state (20 atoms, 54 k-points, further k-points of its own for the field's response): 18 s on 16 vCPUs (AMD EPYC).", "phonopy, phonon spectrum and thermal properties from given force constants (20 atoms): 7 s on 4 vCPUs (Intel Xeon).", "phonopy, phonon density of states from given force constants (20 atoms): 2 s on 4 vCPUs (Intel Xeon).", "phonopy, phonon dispersion from given force constants (20 atoms): 2 s on 4 vCPUs (Intel Xeon).", "Together these used 4.1 vCPU-hours."]}}